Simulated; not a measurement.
{"formula": "LiHgAsCl6", "space_group": "C2", "property": "refractive index and optical absorption", "method": {"name": "r²SCAN+rVV10 by independent particles, moved to HSE06's gap, without excitons, local fields, phonons or spin–orbit coupling", "program": "dft", "known_error": "In our tests on 54 crystals with direct gaps over 1.2 eV, it missed the refractive index measured below the gap by 3% on average, while Abbe numbers were about a quarter too high, and absorption near the edge was often only half the measured."}, "notes": ["Local fields would lower the index and the absorption most for light polarised perpendicular to its layers. In our tests on four layered semiconductors, that index less the one within the layers was 0.2 to 0.6 too high, so a large birefringence may be half the real one, and a small one many times too small or of the wrong sign. If p, d or f levels of Hg form a band edge, spin–orbit coupling mixes them, which can brighten a weak or forbidden transition, though not one that parity forbids, and can shrink the spread between polarisations.", "The onsets share the error of HSE06's gap. In our tests on 150 semiconductors to which it gave 1 to 4 eV, HSE06 missed the measured gap by 0.3 eV on average, and was up to about 1 eV too narrow in ionic ones.", "Coordinates of k are in the reciprocal axes of the conventional cell.", "The remaining notes are on the crystal's structure and ground state.", "The gap of a halide in r²SCAN+rVV10 is typically 25 to 35% too narrow, by our tests."], "structure": {"cell": {"a": 6.266, "b": 11.736, "c": 6.042, "beta": 97.41}, "sites": [["Li", "2a", 0, 0, 0], ["Hg", "2b", 0, 0.3061, 0.5], ["As", "2a", 0, 0.6279, 0], ["Cl", "4c", 0.175, 0.8231, 0.2609], ["Cl", "4c", 0.1917, 0.4986, 0.2239], ["Cl", "4c", 0.2075, 0.1343, 0.2416]], "relaxed_in": "r²SCAN+rVV10", "starting_structure": "a calculated one from the Alexandria database"}, "values": {"refractive_index_at_long_wavelengths": 2.03, "electronic_permittivity": 4.11, "refractive_index_at_589_nm": 2.11, "refractive_index_at_589_nm_by_polarisation": {"along b": 2.0, "nearly perpendicular to the ab plane": 2.12, "at 4° from a": 2.19}, "birefringence_at_long_wavelengths": 0.163, "birefringence_at_589_nm": 0.19, "abbe_number": 17, "onset_of_direct_absorption_at_1_per_μm_eV": 3.49, "onset_above_band_gap_eV": 0.14, "onset_of_direct_absorption_at_10_per_μm_eV": 3.91, "direct_absorption_at_589_nm_per_μm": 0, "efficiency_of_an_ideal_solar_cell_0.5_μm_thick_by_direct_absorption_percent": 1.2}, "ground_state": {"method": "r²SCAN+rVV10", "program": "dft", "energy_above_hull_meV_per_atom": 57, "magnetic_order": "none"}, "notes_on_the_results": {"notes": ["Every transition is moved up by 0.73 eV, which makes the least direct gap 3.45 eV, as in HSE06. The band gap in HSE06 is 3.35 eV, and without phonons nothing is absorbed between the two.", "The transition across r²SCAN+rVV10's least direct gap, at a point near k = (0.26, 1, −0.27), is weak: its Kane energy 2|p|²/m is 0.41 eV, as a mean over polarisations. The first transition at that point whose mean Kane energy is 1 eV or more lies 1.29 eV higher.", "Some polarisation reaches 1 per μm at 3.46 eV, and at 3.80 eV all of them do, a spread of 0.33 eV. The first polarisation lies at 34° from a and the last at 45° from c, 86° apart.", "Up to 10 eV, the mean ε₂, smoothed by 0.1 eV, has peaks of 1.7 at 4.1 eV, 5.2 at 5.6 eV, 5.8 at 6.5 eV and 3.9 at 9.0 eV.", "The remaining notes are on the crystal's structure and ground state.", "The crystal's relaxation began in space group P1 with 9 atoms in the primitive cell, and ended within 0.03 Å of the higher symmetry of space group C2."]}, "run_times": {"this_property": ["HSE06 single point with band energies (9 atoms, 48 k-points, bands at 11 k-points): 34 s on 16 vCPUs (Intel Xeon).", "r²SCAN+rVV10 single point with independent-particle optics (9 atoms, 96 k-points, 48-point k-mesh for the optics, 81 bands, k·p interpolation between the k-points): 97 s on 4 vCPUs (Intel Xeon).", "r²SCAN+rVV10 single point with independent-particle optics (9 atoms, 96 k-points, 1 k-point for the optics, 19 empty bands): 91 s on 4 vCPUs (Intel Xeon).", "Together these used 22 vCPU-minutes."]}}